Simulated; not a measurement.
{"formula": "Cu3PO4", "space_group": "I-42m", "property": "electric field gradients and quadrupole couplings", "method": {"name": "r²SCAN", "program": "dft", "known_error": "In our tests on 74 crystals, 83 quadrupole couplings of various elements lay typically 10% from the measured ones, and within 25% four times in five, though small ones can be far off."}, "notes": ["The gradients are for atoms at rest. Vzz is the tensor's principal value of largest size. A coupling is the size of eQVzz/h, for the isotope's tabulated quadrupole moment Q (Stone, IAEA, INDC(NDS)-0833, 2021). A site's number counts its element's sites in the structure's order.", "The remaining notes are on the crystal's structure and ground state.", "r²SCAN binds monovalent Cu in oxides too weakly against divalent Cu and the metal, by about 0.1 eV for each Cu atom in our test against measurement. So it makes Cu₂O unstable against CuO and Cu, though the real one is stable.", "r²SCAN puts Cu's and Ag's filled d levels too high, so such a compound's gap is typically 0.8 to 1.5 eV too narrow, and can close."], "caution": "Some of these results are doubtful; see the notes after them.", "values": {"sites": {"Cu1": {"Vzz_1e21_V_per_m2": 7.24, "asymmetry": 0.0, "Vzz_axis": "along c", "isotope": "63Cu", "quadrupole_coupling_size_MHz": 38.5, "highest_NQR_line_MHz": 19.2}, "Cu2": {"Vzz_1e21_V_per_m2": -2.09, "asymmetry": 0.0, "Vzz_axis": "along c", "isotope": "63Cu", "quadrupole_coupling_size_MHz": 11.1, "highest_NQR_line_MHz": 5.56}, "P": {"Vzz_1e21_V_per_m2": -0.06, "asymmetry": 0.0}, "O": {"Vzz_1e21_V_per_m2": 8.54, "asymmetry": 0.05, "isotope": "17O", "quadrupole_coupling_size_MHz": 5.29, "highest_NQR_line_MHz": 1.59}}}, "structure": {"cell": {"a": 4.467, "c": 8.938}, "sites": [["Cu", "2a", 0, 0, 0], ["Cu", "4d", 0, 0.5, 0.25], ["P", "2b", 0, 0, 0.5], ["O", "8i", 0.3002, 0.3002, 0.1001]], "relaxed_in": "r²SCAN", "starting_structure": "a guess, made by putting other elements into a known structure and scaling its cell"}, "ground_state": {"method": "r²SCAN", "program": "dft", "energy_above_hull_meV_per_atom": 169, "magnetic_order": "none"}, "notes_on_the_results": {"notes": ["By Löwdin's projections, Cu1's d orbitals hold 9.86 electrons, and dxy + dx²−y² − (dxz + dyz)/2 − dz² is +0.02, with z along the axis of Vzz; Cu2's d orbitals hold 9.88 electrons, and dxy + dx²−y² − (dxz + dyz)/2 − dz² is +0.02, with z along the axis of Vzz. These counts move charge from anions to cations, so they compare only between sites with like neighbours, and to about 0.03 electron. A positive imbalance makes Vzz more positive, but uneven p orbitals, which aren't counted, often outweigh it.", "At P and O, a coarser mesh of k-points may change the gradient by up to a quarter, or by 0.04 × 10²¹ V/m² where it is small.", "The remaining notes are on the crystal's structure and ground state.", "The crystal's relaxation moved far from the starting structure."]}, "run_times": {"this_property": ["r²SCAN single point with electric field gradients (8 atoms, 4,500 k-points): 22 s on 16 vCPUs (AMD EPYC).", "r²SCAN single point with electric field gradients (8 atoms, 2,025 k-points): 31 s on 4 vCPUs (AMD EPYC).", "r²SCAN single point (8 atoms, 972 k-points): 30 s on 4 vCPUs (AMD EPYC).", "Together these used 9.9 vCPU-minutes."]}}